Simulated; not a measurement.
{"formula": "Ga2Al", "space_group": "C2/m", "property": "Bader charges", "method": {"name": "r²SCAN, with Bader's analysis of the density", "program": "our DFT code", "known_error": "In our tests on over 100 crystals, our DFT code's and VASP's mean charges of an element differed by 0.01 e in the median, and by about 0.3 e at most, in perchlorates, where our DFT code's match a calculation with all the electrons."}, "notes": ["A Bader charge is not an oxidation state: in a salt it's usually smaller, and in an alloy it also counts how the atoms share the space.", "Our own script averages the atoms' charges, and gives any maximum of the density on a bond between two like atoms of a non-metal or metalloid to those atoms.", "Electrons between the atoms, as in an electride, count as an atom's unless the density has a maximum there."], "values": {"mean_charges_e": {"Ga": -0.3, "Al": 0.61}, "mean_basin_volumes_Å3": {"Ga": 18.9, "Al": 13.4}}, "structure": {"cell": {"a": 5.046, "b": 2.884, "c": 7.233, "beta": 103.51}, "sites": [["Ga", "4i", 0.4381, 0, 0.3158], ["Al", "2a", 0, 0, 0]], "relaxed_in": "r²SCAN", "starting_structure": "a calculated one from the Alexandria database"}, "ground_state": {"method": "r²SCAN", "program": "our DFT code", "energy_above_hull_meV_per_atom": 65, "magnetic_order": "none"}, "notes_on_the_results": {"notes": ["The remaining notes are on the crystal's structure and ground state.", "The crystal's structure is within 0.1 Å of space group R-3m."]}, "run_times": {"this_property": ["Our DFT code, r²SCAN single point with Bader charges (3 atoms, 4,032 k-points): 25 s on 4 vCPUs (AMD EPYC)."]}}